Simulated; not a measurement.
{"formula": "Y2(CO3)3", "space_group": "I2_13", "property": "point defect", "of": {"defect": "interstitial H"}, "method": {"name": "r²SCAN supercell at one k-point, searched from several starting structures in PBEsol, corrected for its size, and set against HSE06's band edges", "program": "VASP 6.6.1, with our DFT code for the band edges and the permittivity, and pydefect 0.10.1 for the correction", "known_error": "Hydrogen's levels were 0.07 eV from measured ones on average in eight semiconductors, though in wide gaps it came out deep where a shallow state is also seen; formation energies were 0.5 eV off for Schottky and Frenkel pairs, nearly all in halides, and a like calculation of neutral oxygen vacancies was 0.8 eV off."}, "notes": ["Charges from +1 to −1 were calculated, in a supercell of 112 atoms whose images lie 12.9 Å apart. There, at one mean-value k-point, away from Γ, VASP relaxed eleven defect structures with PBEsol, and then, with r²SCAN, the best at each charge that the defect held. A relaxation stops, often at its first step in the second functional, once it is predicted to gain under 4 meV more in the first or 8 meV in the second, and that gain is counted. One that runs out of steps may have up to 50 meV left. The size correction (after Kumagai and Oba) uses a static permittivity of 7.4.", "Only its likeliest places were calculated, so a lower one may have been missed. Only the nearest neighbours are listed, so longer bonds may be left out. HSE06 often makes so wide a gap too narrow, by a few tenths of an eV or, in the widest, by over 2 eV, so levels may lie further from one edge or both than is given, and one just inside the true gap may be missed. The edges' error also passes into the formation energies of charged states, and of those with a shallow or localised carrier.", "The remaining notes are on the crystal's structure and ground state.", "The gap in r²SCAN is typically 20 to 30% too narrow, by our tests."], "structure": {"cell": {"a": 9.12}, "sites": [["Y", "8a", 0.0281, 0.0281, 0.0281], ["C", "12b", 0.3371, 0, 0.25], ["O", "12b", 0.4778, 0, 0.25], ["O", "24c", 0.0032, 0.3723, 0.2694]], "relaxed_in": "r²SCAN", "starting_structure": "a guess, made by putting other elements into another crystal's structure, and relaxing or resizing it with learned potentials"}, "values": {"host_band_gap_eV": 7.73, "stable_charges": [1, -1], "transition_levels": [{"charges": "+1/-1", "above_valence_band_eV": 4.05, "below_conduction_band_eV": 3.68}], "formation_energy_with_fermi_level_at_valence_band_top_eV": {"+1": -2.16, "-1": 5.94}, "formation_energy_with_fermi_level_in_mid_gap_eV": 1.71, "growth_for_these_energies": {"favours_the_defect": "most", "chemical_potentials_from_elements_at_0_K_eV": {"H": -0.71}, "in_equilibrium_with": ["H₂ gas at 1000 K and 1 bar"]}}, "ground_state": {"method": "r²SCAN", "program": "our DFT code", "energy_above_hull_meV_per_atom": 0, "magnetic_order": "none"}, "notes_on_the_results": {"notes": ["Aligned by the mean electrostatic potential, HSE06's valence-band top lies 0.86 eV below r²SCAN's, and its conduction-band bottom 0.44 eV above r²SCAN's, whose gap is 6.43 eV with the supercell's settings. Unless it is said below, a deep level stays put while those edges move, so its depth changes by that edge's shift.", "The level (+1/−1) takes more than one electron at once (negative U), and there the charge 0 lies 1.06 eV higher.", "At a charge of +1, it has 1 O at 1.01 Å. At a charge of −1, it has 1 C at 1.12 Å.", "With the Fermi level at the valence-band top, the formation energy is 2.95 eV at a charge of 0. By these runs that charge is never stable.", "H₂ is taken as no richer than at 1000 K and 1 bar, and all else is at 0 K. Steam and hydrogen's other gaseous compounds are counted only as solids at 0 K, so in a crystal that hydrogen reduces easily the true formation energy is higher. With the Fermi level less than 2.16 eV above the valence-band top, or less than 1.79 eV below the conduction-band bottom, its energy is below zero, so it would form until it had pushed the Fermi level back."]}, "run_times": {"this_property": ["Our DFT code, r²SCAN single point (28 atoms, 3×3×3 k-mesh): 11 s on 4 vCPUs (AMD EPYC).", "Our DFT code, HSE06 single point with band energies (28 atoms, 3×3×3 k-mesh, bands at 3 k-points): 75 s on 16 vCPUs (AMD EPYC).", "Our DFT code, r²SCAN single point with band energies (28 atoms, 4×4×4 k-mesh, bands at 4 k-points): 17 s on 4 vCPUs (AMD EPYC).", "Our DFT code, r²SCAN DFPT Γ-point phonons, permittivity and Born charges with their ground state (28 atoms, 3×3×3 k-mesh, further k-points of its own for the field's response): 43 s on 16 vCPUs (AMD EPYC).", "pydefect, finite-size charge corrections, 13 runs: 2 to 3 s each on 4 vCPUs, summing to 29 s.", "Its runs, timed or not, include those on the perfect crystal, and any on an element, but not those behind its hull of competing phases."]}}